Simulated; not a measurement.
{"formula": "YZrIr", "space_group": "P-62m", "property": "Mössbauer parameters", "of": {"nucleus": "193Ir"}, "method": {"name": "r²SCAN", "program": "dft", "known_error": "These runs use's own PAW data, which differ from the ground state's."}, "notes": ["Spin–orbit coupling is left out, which can move the gradients at and beside Ir. In our tests it moved some heavy elements' by next to nothing, and Bi's in Bi₂Se₃ by over half."], "caution": "The crystal's structure or ground state is in some doubt; see the notes after the results.", "values": {"sites": {"Ir1": {"isomer_shift_mm_per_s": 1.74, "quadrupole_splitting_mm_per_s": -1.42, "Vzz_1e21_V_per_m2": -9.19, "asymmetry": 0, "Vzz_axis": "along c"}, "Ir2": {"isomer_shift_mm_per_s": 2.53, "quadrupole_splitting_mm_per_s": -3.91, "Vzz_1e21_V_per_m2": -25.4, "asymmetry": 0, "Vzz_axis": "along c"}}, "mean_isomer_shift_mm_per_s": 2.27}, "structure": {"cell": {"a": 7.039, "c": 4.655}, "sites": [["Y", "3f", 0.417, 0, 0], ["Zr", "3g", 0.7433, 0, 0.5], ["Ir", "1a", 0, 0, 0], ["Ir", "2d", "1/3", "2/3", 0.5]], "relaxed_in": "r²SCAN", "starting_structure": "a calculated one from the Alexandria database"}, "ground_state": {"method": "r²SCAN", "program": "dft", "energy_above_hull_meV_per_atom": 71, "magnetic_order": "none"}, "notes_on_the_results": {"notes": ["The parameters are for atoms at rest. Velocities are for the γ ray of 73 keV. The splitting has the sign of eQVzz, for the ground level's tabulated quadrupole moment Q of +751 mb (Stone, IAEA, INDC(NDS)-0833, 2021). A site's number counts its element's sites in the structure's order.", "By Löwdin's projections in the DFT code, Ir1's d orbitals hold 8.00 electrons, and dxy + dx²−y² − (dxz + dyz)/2 − dz² is +0.13, with z along the axis of Vzz; Ir2's d orbitals hold 8.04 electrons, and dxy + dx²−y² − (dxz + dyz)/2 − dz² is −0.01, with z along the axis of Vzz. These counts move charge from anions to cations, so they compare only between sites with like neighbours, and to about 0.03 electron. A positive imbalance makes Vzz more positive, but uneven p orbitals, which aren't counted, often outweigh it.", "The isomer shift is against Ir metal, from the density at the nucleus by a straight line that is fitted to the measured shifts of 7 sites. So few sites make the known error itself unsure, and five of them are complex ions, which we calculated in salts of our own choice.", "The remaining notes are on the crystal's structure and ground state.", "The crystal lies 71 meV per atom above another structure of this formula, one built by analogy with a form of YIrSi, in space group Pnma."]}, "run_times": {"this_property": ["r²SCAN single point with electric field gradients (9 atoms, 2,592 k-points): 2.9 min on 4 vCPUs (Intel Xeon).", "r²SCAN single point with electric field gradients on a coarser k-mesh as a check (9 atoms, 1,134 k-points): 48 s on 4 vCPUs (Intel Xeon).", "r²SCAN single point (9 atoms, 539 k-points): 34 s on 4 vCPUs (Intel Xeon).", "Together these used 17 vCPU-minutes."]}}